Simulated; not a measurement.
{"formula": "CoRh2Al3", "space_group": "P4/mmm", "property": "electron–phonon coupling and superconductivity", "method": {"name": "An attempt at harmonic phonons and their coupling to the electrons by linear response in r²SCAN, without spin–orbit coupling, and then at the isotropic Eliashberg equations, with an assumed μ* of 0.13, the conventional value (arXiv:cond-mat/9604124), which we take at the phonons' root mean square energy", "program": "dft", "known_error": "In our tests on 39 superconductors it gave 0.3 to 5.5 times the measured transition temperature, and typically 1.3 times, on 20 its λ was typically 1.5 times the value inferred from experiment, and a few metals that hardly superconduct, or don't, got transitions of up to 12 K."}, "notes": ["The remaining notes are on the crystal's structure and ground state.", "r²SCAN puts the magnetic metals Cr, Fe and Co too low in energy beside many of their compounds, so one that has been made can seem unstable, most of all where that element is among its competing phases.", "r²SCAN can give a metal moments that are too large, or that the real one lacks, and can choose the wrong order."], "caution": "Some of these results are doubtful; see the notes after them.", "values": {"electron_phonon_coupling_lambda": null, "superconducting_temperature_K": null}, "structure": {"cell": {"a": 2.945, "c": 8.734}, "sites": [["Co", "1a", 0, 0, 0], ["Rh", "2g", 0, 0, 0.3287], ["Al", "1d", 0.5, 0.5, 0.5], ["Al", "2h", 0.5, 0.5, 0.1546]], "relaxed_in": "r²SCAN", "starting_structure": "a calculated one from the Alexandria database"}, "ground_state": {"method": "r²SCAN", "program": "dft", "energy_above_hull_meV_per_atom": 3, "magnetic_order": "ferromagnetic", "kind_of_order_is_decided_in_this_method": false}, "notes_on_the_results": {"notes": ["No value is given. The ground state has moments, which a run in PBEsol didn't keep, and this calculation is of the crystal without them.", "The run's numbers follow all the same. They may be far off.", "The DFT code relaxed the crystal again in r²SCAN, where its volume is 0.3% smaller. Linear response gave its harmonic phonons and their coupling to the electrons, on a mesh that stands for a supercell 12 Å wide. The electrons' smearing of 0.4 eV, with which the phonons were calculated, can hide a weak charge-density wave. For the sums over the Fermi surface, the phonons and their coupling were interpolated onto a much denser mesh.", "Coupling: λ = 0.12, with 0.37 states per eV per atom at r²SCAN's Fermi level. The density of states is averaged over much less than 0.1 eV, and a mean over that range differs from it. The phonons that couple have a logarithmic mean of 24.0 meV and a root mean square of 29.9 meV, so λ⟨ω²⟩ = 108 meV². That product goes inversely as the mass of the atoms that move, so it weighs light atoms most, and compares the strength of scattering only between crystals of like masses. The highest phonon is 53.1 meV.", "Phonons under 24.4 meV give half of λ. By wavevector, the 29% of the zone that couples most strongly gives half. The three lowest of the 18 branches give 25%. By the atoms that move, Co gives 0.03, Rh gives 0.05 and Al gives 0.04.", "Transition: the isotropic Eliashberg equations give none down to 0.1 K with an assumed repulsion of μ* = 0.13, or even 0.10.", "The coupling makes the electrons 1 + λ = 1.12 times as heavy, and with that their heat capacity over the temperature is γ = 5.87 mJ/(mol K²) per formula unit. The bands alone give a plasma energy of E = 4.0 eV and a Fermi speed of v = 0.46 × 10⁶ m/s, in the mean over directions. With no isotropic transition, no gap, penetration depth or coherence length is given.", "With an eighth of the points on the mesh for the Fermi surface, λ comes out 3% higher. The full mesh's density of states is within 3% of the converged one. The phonons' own mesh wasn't refined. At q = (0, 0, 0.5), q = (0.5, 0, 0.5) and q = (0.5, 0.5, 0.5) in the reciprocal axes of the cell that is given, where a distortion would double the primitive cell, the phonons are merely interpolated, so an instability there could be missed.", "The remaining notes are on the crystal's structure and ground state.", "The magnetic order is undecided, since the lowest states are too close to rank with confidence."]}, "run_times": {"this_property": ["r²SCAN single point, 2 runs (6 atoms): 7 s (128 k-points) and 15 s (1,152 k-points) on 4 vCPUs (Intel Xeon).", "r²SCAN relaxation (6 atoms, 486 k-points, 5 steps): 16 s on 4 vCPUs (Intel Xeon).", "r²SCAN DFPT electron–phonon coupling with its ground state, Boltzmann resistivity and Eliashberg equations (6 atoms, 432 k-points, 16-point q-mesh, 16,000-point fine k- and q-mesh): 17 min on 16 vCPUs (AMD EPYC).", "Together these used 4.7 vCPU-hours."]}}